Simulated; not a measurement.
{"formula": "MgTiRhZn", "space_group": "F-43m", "property": "optical response and colour of a metal", "method": {"name": "r²SCAN", "program": "dft", "known_error": "In our tests on 21 metals, its reflectance near 633 nm missed the measured one by 4 percentage points in the median, but by 19 to 28 in copper, TiN and AuAl₂, and in an earlier test by 38 in VN."}, "notes": ["The spectrum is that of independent particles, without local fields or spin–orbit coupling. The free electrons' damping isn't calculated, but taken as 0.1 eV. The transitions between bands are smeared by 0.1 eV, and their lifetimes, which would smooth peaks and dips, are left out.", "A reflectance is a flat surface's at normal incidence, and the colour is that of its mirror reflection in daylight. They and ε are means over polarisations. The film is free-standing and has that mean ε, and the sunlight is AM1.5G. The sphere is far smaller than the wavelength, and a value for a range is a mean over photon energy. The dip is the lowest clear local minimum from 390 to 750 nm, and its place is only rough.", "The lowest plasmon is taken as the first energy at which ε₁ rises through zero with an ε₂ under 2, or under 5 if that zero is sharp. The strongest peak of energy loss can lie far higher. Over 8 eV ε₁ often grazes zero, so the plasmon can be many eV wide, and another zero could have counted. Its energy hasn't been tested against measurement."], "structure": {"cell": {"a": 6.233}, "sites": [["Mg", "4a", 0, 0, 0], ["Ti", "4b", 0.5, 0.5, 0.5], ["Rh", "4c", 0.25, 0.25, 0.25], ["Zn", "4d", 0.75, 0.75, 0.75]], "relaxed_in": "r²SCAN", "starting_structure": "a calculated one from the Alexandria database"}, "values": {"unscreened_plasma_energy_of_free_electrons_eV": 4.16, "lowest_plasmon_eV": 14.1, "interband_onset_eV": null, "reflectance_percent": {"450 nm": 52, "550 nm": 56, "633 nm": 54, "650 nm": 55}, "permittivity_at_633_nm": {"ε1": -0.29, "ε2": 20}, "dip_in_reflectance": {"wavelength_nm": 390, "reflectance_percent": 43}, "interband_ε2": {"0.5 eV": 21, "0.75 eV": 30, "1 eV": 29, "1.25 eV": 34, "1.5 eV": 33, "2 eV": 20, "3 eV": 12, "5 eV": 6.2}, "plasmonic_quality_−ε1/ε2_at_633_nm": 0.01, "colour_CIELAB": {"L*": 79, "a*": -3, "b*": 4, "C*": 5}, "sunlight_absorbed_by_an_opaque_piece_percent": 43, "daylight_through_a_10_nm_film_percent": 22, "absorption_of_a_small_sphere_in_water_um2_per_um3": {"400 to 700 nm": 16, "700 to 1350 nm": 4.4}, "mean_interband_ε2_from_800_to_2500_nm": 29}, "ground_state": {"method": "r²SCAN", "program": "dft", "energy_above_hull_meV_per_atom": 87, "magnetic_order": "none"}, "notes_on_the_results": {"notes": ["The mean ε₁ first rises through zero at 0.67 eV, but with an ε₂ of 29 that is too damped to count as a plasmon. The lowest zero that is sharp, or has little loss, is the plasmon at 14.10 eV.", "Up to 8 eV, the mean ε₂ of the transitions between bands has local peaks of 35 at 1.3 eV, 15 at 3.6 eV, 11 at 5.6 eV and 5.7 at 7.2 eV. It is already over 1 at 0.3 eV, the lowest energy that is looked at, so no onset is given. A clear window, in which it stays under 1 just above the plasmon, is looked for only where the plasmon lies under 5 eV.", "The absorption of a small sphere of it in water has no strong, clear peak between 0.5 and 5 eV, but rises to 86 μm² per μm³ by 5 eV. The sphere's plasmon needs ε₁ near −3.5 and a small ε₂."]}, "run_times": {"this_property": ["r²SCAN single point with independent-particle optics (4 atoms, 1,024 k-points, 56 bands, k·p interpolation between the k-points): 34 s on 4 vCPUs (Intel Xeon)."]}}